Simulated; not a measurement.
{"formula": "MgHgSn2P4", "space_group": "I-4", "property": "Seebeck coefficient against doping and temperature", "of": {"carriers": "electrons"}, "method": {"name": "Boltzmann equation at a constant relaxation time, on r²SCAN's bands with spin–orbit coupling and without rVV10", "program": "The DFT code and BoltzTraP2 26.3.1", "known_error": "In our tests on 18 doped crystals with gaps under 1 eV in r²SCAN, it missed 76 measured coefficients by 24 μV/K in the median, and nine in ten by under 100."}, "notes": ["BoltzTraP2 interpolated the bands from 310 k-points that symmetry leaves distinct, and misses further points near the edges by about 2 meV.", "Each mass is that of one parabolic band with as many electrons and the same conductivity or Seebeck coefficient.", "The values without an axis are for grains of all orientations side by side.", "While one sign of carrier conducts, the coefficient depends on how the relaxation time changes with energy, and not on its length. The second set of values has scattering in proportion to the density of states, which in doped crystals missed measurements by more, nearly always falling short, and sometimes had the wrong sign.", "Doping only moves the Fermi level in the static crystal's bands, which is crude at 10²¹ per cm³. Phonon drag and polarons are left out, and whether the crystal can be so doped or so heated isn't calculated.", "The remaining notes are on the crystal's structure and ground state.", "Without spin–orbit coupling, a narrow gap in r²SCAN+rVV10 of a compound of Sb, Te, Hg or Tl can be too wide as well as too narrow."], "caution": "Some of these results are doubtful; see the notes after them.", "structure": {"cell": {"a": 5.889, "c": 11.505}, "sites": [["Mg", "2a", 0, 0, 0], ["Hg", "2c", 0, 0.5, 0.25], ["Sn", "2b", 0, 0, 0.5], ["Sn", "2d", 0, 0.5, 0.75], ["P", "8g", 0.2457, 0.2527, 0.6237]], "relaxed_in": "r²SCAN+rVV10", "starting_structure": "a calculated one from the Open Quantum Materials Database"}, "values": {"net_doping_per_cm3": [1e+18, 1e+19, 1e+20, 1e+21], "seebeck_coefficient_microvolt_per_K": {"300 K": [-204, -69, -49, null], "600 K": [-298, -133, -89, null], "900 K": [-374, -203, -132, null]}, "seebeck_coefficient_with_scattering_by_density_of_states_microvolt_per_K": {"300 K": [-151, -30, 30, null], "600 K": [-232, -68, 31, null], "900 K": [-287, -108, 15, null]}, "seebeck_coefficient_by_axis_microvolt_per_K": {"a": {"300 K": [-204, -69, -49, null], "600 K": [-299, -134, -91, null], "900 K": [-376, -205, -134, null]}, "c": {"300 K": [-203, -67, -47, null], "600 K": [-296, -131, -85, null], "900 K": [-370, -199, -124, null]}}, "conductivity_over_relaxation_time_1e18_per_ohm_m_s": {"300 K": [0.26, 2.1, 12, null], "600 K": [0.22, 1.9, 12, null], "900 K": [0.19, 1.7, 11, null]}, "conductivity_over_relaxation_time_by_axis_1e18_per_ohm_m_s": {"a": {"300 K": [0.27, 2.2, 13, null], "600 K": [0.24, 2.1, 13, null], "900 K": [0.2, 1.8, 12, null]}, "c": {"300 K": [0.23, 1.8, 10, null], "600 K": [0.19, 1.7, 9.8, null], "900 K": [0.16, 1.5, 9.1, null]}}, "undoped_seebeck_coefficient_microvolt_per_K": {"600 K": -540, "900 K": -333}, "undoped_seebeck_coefficient_with_scattering_by_density_of_states_microvolt_per_K": {"600 K": -800, "900 K": -518}, "undoped_seebeck_coefficient_by_axis_microvolt_per_K": {"a": {"600 K": -559, "900 K": -350}, "c": {"600 K": -494, "900 K": -293}}, "undoped_conductivity_over_relaxation_time_1e18_per_ohm_m_s": {"600 K": 0.00032, "900 K": 0.015}, "undoped_conductivity_over_relaxation_time_by_axis_1e18_per_ohm_m_s": {"a": {"600 K": 0.00034, "900 K": 0.015}, "c": {"600 K": 0.00029, "900 K": 0.013}}, "undoped_carriers_of_each_sign_per_cm3": {"600 K": 1200000000000000.0, "900 K": 6.3e+16}, "fermi_level_above_the_conduction_band_bottom_eV": {"300 K": [0.02, 0.15, 0.44, null], "600 K": [-0.04, 0.12, 0.41, null], "900 K": [-0.13, 0.08, 0.37, null]}, "conductivity_mass_in_electron_masses": {"300 K": [0.11, 0.13, 0.23, null], "600 K": [0.13, 0.14, 0.24, null], "900 K": [0.15, 0.17, 0.25, null]}, "seebeck_mass_in_electron_masses": {"300 K": [0.099, 0.11, 0.35, null], "600 K": [0.11, 0.12, 0.34, null], "900 K": [0.13, 0.15, 0.36, null]}, "highest_power_factor_over_relaxation_time_1e10_W_per_m_K2_s": {"300 K": 3.8, "600 K": 14, "900 K": 30}, "doping_at_that_power_factor_per_cm3": {"300 K": 2e+20, "600 K": 2e+20, "900 K": 2e+20}, "seebeck_coefficient_at_that_power_factor_microvolt_per_K": {"300 K": -46, "600 K": -83, "900 K": -116}, "with_a_coefficient_of_at_least_100_microvolt_per_K": {"highest_power_factor_over_relaxation_time_1e10_W_per_m_K2_s": {"300 K": 1.2, "600 K": 3.6}, "doping_at_that_power_factor_per_cm3": {"300 K": 3e+18, "600 K": 2e+19}, "seebeck_coefficient_at_that_power_factor_microvolt_per_K": {"300 K": -132, "600 K": -101}}, "gap_of_these_bands_eV": 0.98}, "ground_state": {"method": "r²SCAN+rVV10", "program": "dft", "energy_above_hull_meV_per_atom": 43, "magnetic_order": "none"}, "notes_on_the_results": {"notes": ["The bands have a gap of 0.98 eV, against a gap of 1.00 eV without spin–orbit coupling.", "Within 0.3 eV of their bottom, the conduction bands have minima at Γ (one valley).", "The undoped values hang on the gap, and the coefficient above all on the assumption that electrons and holes have the same relaxation time. At 600 and 900 K they hold only for a perfect crystal, since a real one's defects can outnumber so few carriers. At 600 K the coefficient can be tens of μV/K off, since the sums count no state over 18 kT from the Fermi level. At 300 K the gap is too wide for the sums to give them.", "A null Seebeck coefficient at one doping is where the Fermi level would lie over 0.5 eV beyond the gap, which wasn't calculated.", "The highest power factor is sought among the dopings of 10¹⁷ to 10²¹ per cm³ that give the coefficient the carriers' own sign, and leave the Fermi level within 0.5 eV of the gap. At 300, 600 and 900 K it is still rising at one of those limits. At 300 and 600 K its coefficient is under 100 μV/K in size, so the carriers' own conduction of heat would leave a poor thermoelectric."]}, "run_times": {"this_property": ["r²SCAN single point, 2 runs (8 atoms): 6 s (4×4×4 k-mesh) and 10 s (200 k-points) on 4 vCPUs (AMD EPYC).", "r²SCAN single point with band energies, 2 runs (8 atoms, 4×4×4 k-mesh): 6 s (bands at 18 k-points) and 11 s (bands at 62 k-points) on 4 vCPUs (AMD EPYC).", "r²SCAN+SOC single point with band energies, 4 runs (8 atoms, 4×4×4 k-mesh): from 7 s (bands at 24 k-points) to 32 s (bands at 158 k-points) on 16 vCPUs (AMD EPYC), summing to 71 s.", "BoltzTraP2, band interpolation and Boltzmann transport (8 atoms, 16 bands, 310 irreducible k-points): 18 s on 4 vCPUs (AMD EPYC).", "BoltzTraP2, band interpolation and search for valleys (8 atoms, 16 bands, 310 irreducible k-points): 13 s on 4 vCPUs (AMD EPYC).", "Together these used 23 vCPU-minutes."]}}